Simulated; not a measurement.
{"material": "amorphous Si₇₈Al₁₄B₈ oxynitride with 14% N", "family": "silicate glasses and oxynitrides", "design": {"base": "Si", "second": "Al", "second_percent": 14, "third": "B", "third_percent": 8, "fourth": null, "fourth_percent": 0, "nitrogen": 14}, "nominal_atomic_percent": {"Al": 5.06, "B": 2.89, "N": 8.94, "O": 54.91, "Si": 28.2}, "method": "The learned potential PET-MAD-S 1.6 cooled 6 melts of about 101 atoms (starting temperature 4100 to 4500 K) at 110 to 120 K/ps, with its pressure corrected to DFT's, to 45% of their starting temperature, and then to 300 K in a few ps. r²SCAN+rVV10 then relaxed each glass's atoms and volume at 0 K. Springs kept the hot anions from pairing. So fast a quench leaves more disorder than a real glass has, and the composition may really crystallise or unmix. VASP then calculated the cells in r²SCAN+rVV10 at one k-point, without spin. A learned potential proposes how the ions follow a strain or a field, and directions in which it slides are pinned. That can leave one cell's modulus a fifth too high. The moduli are Voigt's averages, an upper bound. Neighbours are counted within 1.32 times the cation's usual distance to its three nearest anions, and their means are over the cations. The mean bond length averages each kind of bond's median. The formation energy is from the elements' crystals and molecules, with no correction. The electrons' responses are plain r²SCAN's. The spectrum is of independent electrons on a finer mesh, with the empty bands raised by HSE06's shift. Tauc's line is fitted where α is 30,000 to 200,000 per cm, and no gap is given where it ends well below the cells' lowest transitions. The index is at 633 nm, from ε∞ in a finite field, with that spectrum's dispersion.", "check_against_measurements": {"summary": "Against measurements on dense films and bulk glasses of oxides and oxynitrides, this method's mean error, and its root-mean-square error in a change, were: density 1% low and 5% (45 cases); Young's modulus 18% low and 21% (29 cases); index 1% high and 3% (34 cases); dielectric constant κ 3% low and 37% (76 cases); Tauc gap 13% low and 23% (31 cases, and 1 with no value). Over amorphous materials of all sorts, they were 1% high and 2% for 50 bond lengths, and 1% high and 13% for 53 coordination numbers. No formation energy or thermal conductivity was compared.", "properties": {"density": {"bar": "met", "least_change_taken_as_resolved": "12%"}, "Young's modulus": {"bar": "missed, with an error in a change of 21% (23% among films), against a bar of 11% and 64% for predicting no change", "least_change_taken_as_resolved": "26%"}, "refractive index": {"bar": "missed, with an error in a change of 4.1% among films, against a bar of 3.5% and 19% for predicting no change", "least_change_taken_as_resolved": "7%"}, "dielectric constant κ": {"bar": "missed, with an error in a change of 37% (45% among films), against a bar of 15% and 90% for predicting no change", "least_change_taken_as_resolved": "57%"}, "Tauc gap": {"bar": "missed, with an error in a change of 23%, against a bar of 9% and 39% for predicting no change", "least_change_taken_as_resolved": "26%"}, "mean bond length": {"bar": "missed, with an error in a change of 2.7% among films, against a bar of 2% and 22% for predicting no change", "least_change_taken_as_resolved": "4%"}, "mean coordination number": {"bar": "missed, with an error in a change of 13% (15% among films), against a bar of 10% and 69% for predicting no change", "least_change_taken_as_resolved": "17%"}}}, "density_g_per_cm3": {"mean": 2.398, "standard_error": 0.035, "cells": 6}, "youngs_modulus_gpa": {"mean": 86.776, "standard_error": 4.715, "cells": 6}, "refractive_index": {"mean": 1.559, "standard_error": 0.012, "cells": 4}, "static_dielectric_constant": {"mean": 4.707, "standard_error": 0.152, "cells": 4}, "tauc_gap_ev": {"mean": 6.336, "standard_error": 0.127, "cells": 4}, "mean_coordination": {"mean": 3.936, "standard_error": 0.012, "cells": 6}, "mean_bond_length_angstrom": {"mean": 1.646, "standard_error": 0.005, "cells": 6}, "formation_energy_ev_per_atom": {"mean": -2.636, "standard_error": 0.005, "cells": 6}, "neighbours": {"Al": {"N": {"number": 0.71, "median_distance_angstrom": 1.854}, "O": {"number": 3.387, "median_distance_angstrom": 1.755}}, "B": {"N": {"number": 0.706, "median_distance_angstrom": 1.439}, "O": {"number": 2.235, "median_distance_angstrom": 1.369}}, "N": {"Al": {"number": 0.407, "median_distance_angstrom": 1.854}, "B": {"number": 0.222, "median_distance_angstrom": 1.439}, "Si": {"number": 2.333, "median_distance_angstrom": 1.724}}, "O": {"Al": {"number": 0.315, "median_distance_angstrom": 1.755}, "B": {"number": 0.114, "median_distance_angstrom": 1.369}, "Si": {"number": 1.679, "median_distance_angstrom": 1.623}}, "Si": {"N": {"number": 0.737, "median_distance_angstrom": 1.724}, "O": {"number": 3.269, "median_distance_angstrom": 1.623}}}, "spectrum": {"note": "Near and below the gap it includes the defect states that so fast a quench leaves.", "photon_energy_ev": [5.3, 5.8, 6.3, 6.8, 7.3, 7.8, 8.3, 8.8, 9.3], "epsilon_2": [0.005, 0.018, 0.035, 0.098, 0.18, 0.395, 0.638, 0.882, 1.213]}, "notes_on_the_results": {"remarks": ["HSE06's highest filled and lowest empty levels at Γ, which may be a defect's, lie 5.09, 4.79, 4.96, 4.89 eV apart in the cells. It puts the six levels on each side of the gap 1.01 eV further apart, on average, than r²SCAN does.", "Tauc's line is fitted to the cells' mean r²SCAN spectrum of independent electrons, raised by that much, where α is 30,000 to 200,000 cm⁻¹. α first reaches 10,000 cm⁻¹ at 6.45 eV and 100,000 cm⁻¹ at 7.95 eV.", "The cells' own indices are 1.583, 1.578, 1.532, 1.544, and those cells' mean density is 2.400 g/cm³."]}, "run_times": ["melt and quench on the learned potential PET-MAD-S 1.6 (with VASP's single points, to correct its pressure), 6 runs (100 to 102 atoms): 2,830 to 3,254 s each on 4 vCPUs (Intel Xeon).", "r²SCAN+rVV10 relaxation in VASP, 6 runs (100 to 102 atoms): 194 to 433 s each on 16 vCPUs (AMD EPYC, Intel Xeon).", "r²SCAN response to a field in VASP, 4 runs (100 to 102 atoms): 553 to 1,516 s each on 16 vCPUs (AMD EPYC, Intel Xeon).", "r²SCAN+rVV10 force constants in VASP, 4 runs (100 to 102 atoms): 513 to 778 s each on 16 vCPUs (AMD EPYC, Intel Xeon).", "r²SCAN+rVV10 elastic constants in VASP, 6 runs (100 to 102 atoms): 506 to 878 s each on 16 vCPUs (AMD EPYC, Intel Xeon).", "HSE06 levels in VASP, 4 runs (100 to 102 atoms): 123 to 153 s each on 16 vCPUs (AMD EPYC, Intel Xeon).", "r²SCAN optical spectrum in VASP, 4 runs (100 to 102 atoms): 347 to 628 s each on 16 vCPUs (AMD EPYC, Intel Xeon).", "r²SCAN response to a field in VASP (again, by damped steps, as the Born charges had missed their sum rule), 2 runs (100 to 102 atoms): 1,384 to 2,015 s each on 16 vCPUs (AMD EPYC)."]}